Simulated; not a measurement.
{"formula": "Y2CoAl4Si2", "space_group": "I4/mmm", "property": "orbital make-up of the electronic states", "method": {"name": "r²SCAN, with Löwdin's projections of the states", "program": "our DFT code", "known_error": "In our tests on 61 crystals, our DFT code and VASP agreed within 0.05 eV on a centre and 1 point on a share nine times in ten, but another choice of orbitals often changes a share by 10 to 60% of itself, and typically moves a centre by 0.1 eV, or by 0.3 for an early metal's d and 0.7 for a metal's p."}, "notes": ["Our DFT code projects the states on free atoms' orbitals, made orthogonal by Löwdin's method, and our own script averages over energy, so counts and shares are approximate.", "A shell's centre is the mean energy of the middle 80% of its filled states, over all its element's atoms, and its marks are the means around their 10% and 90% points. Its count includes its share of the bonds, so a formally empty shell has one too.", "Energies are from the Fermi level, and states are counted down to −12 eV, or −17 for Y 4d, Al 3p and Si 3p. A shell may have gaps between its marks, so its centre is a mean and needn't be a level. Weight in a distant band can pull a mark far out, and the centre too.", "Densities of states are of both spins, and are converged to about 5%, except beside narrow peaks and in dips. Those at the Fermi level are averaged over about 0.1 eV, so beside a steep edge they take in its tail.", "The rest of the states lies in shells that aren't named, such as most elements' outer s, or in no orbital, as between the atoms. Most metals' empty p shells aren't projected on, so their neighbours' counts and shares take in part of that weight.", "The d shell of Y is wide enough to take in part of the neighbours' states, so its weight in the filled states and at the Fermi level can be too high."], "structure": {"cell": {"a": 4.083, "c": 19.311}, "sites": [["Y", "4e", 0, 0, 0.1853], ["Co", "2a", 0, 0, 0], ["Al", "8g", 0, 0.5, 0.0662], ["Si", "4e", 0, 0, 0.3396]], "relaxed_in": "r²SCAN", "starting_structure": "a calculated one, made by putting other elements into a structure from the Materials Project or the Crystallography Open Database and relaxing it with the learned potential PET-OMat"}, "values": {"filled_shells": {"Y 4d": {"electrons_per_atom": 2.3, "centre_eV": -2.55, "lower_mark_eV": -6.8, "upper_mark_eV": -0.4}, "Co 3d": {"electrons_per_atom": 8.1, "centre_eV": -1.94, "lower_mark_eV": -3.4, "upper_mark_eV": -1.1}, "Al 3p": {"electrons_per_atom": 2.1, "centre_eV": -4.03, "lower_mark_eV": -8.6, "upper_mark_eV": -1.1}, "Si 3p": {"electrons_per_atom": 3.0, "centre_eV": -2.96, "lower_mark_eV": -5.8, "upper_mark_eV": -1.2}}, "states_at_the_fermi_level_per_eV_per_atom": 0.22, "mean_states_per_eV_per_atom_in_ranges_from_the_fermi_level": {"−1.5 to 0 eV": 0.43, "−0.3 to 0 eV": 0.26, "0 to 0.3 eV": 0.24, "0 to 1.5 eV": 0.32}, "shares_at_the_fermi_level_percent": {"Y 4d": 48, "Al 3p": 18, "Co 3d": 15, "Si 3p": 10, "the rest": 9}, "states_at_the_fermi_level_per_eV_per_atom_of_its_element": {"Y 4d": 0.47, "Co 3d": 0.29, "Al 3p": 0.089, "Si 3p": 0.1}}, "ground_state": {"method": "r²SCAN", "program": "our DFT code", "energy_above_hull_meV_per_atom": 0, "magnetic_order": "none"}, "notes_on_the_results": {"notes": ["Within 1.5 eV of the Fermi level the density of states, per eV and atom and averaged over about 0.1 eV, is highest (1.21) at the lower end of that range. Within 1.5 eV of the Fermi level it is lowest (0.21) at +0.05 eV."]}, "run_times": {"this_property": ["Our DFT code, r²SCAN single point with density of states (9 atoms, 9×9×9 k-mesh, 17×17×17 k-mesh for the density of states): 25 s on 16 vCPUs (AMD EPYC)."]}}